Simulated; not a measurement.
{"formula": "GaAs", "space_group": "F-43m", "property": "the gap in a hybrid made for molecules, with unscreened exchange at long range", "method": {"name": "a long-range corrected hybrid, starting from the crystal as relaxed in r²SCAN", "program": "dft", "settings": {"hybrid": "LC-wPBE"}, "run_in": "LC-ωPBE", "as_run": ["The DFT code calculated the crystal as relaxed in r²SCAN, with no atom moved, in LC-ωPBE, which has no exact exchange at short range and 100% at long range, on PBE."], "in_general": "CAM-B3LYP (Yanai et al., 2004) and LC-ωPBE (Vydrov and Scuseria, 2006) lack a crystal's screening. Spin–orbit coupling and zero-point motion are left out. Allowing for those, in our tests CAM-B3LYP's gaps were 1 to 3 eV too wide in semiconductors and main-group oxides, and LC-ωPBE's 4 to 5, reaching 5 and 7 with partly filled d shells. CAM-B3LYP was within about 1 eV in alkali halides and alkaline-earth fluorides. The DFT code gives the levels and the moments. Our own scripts find the band edges, taking levels between the k-mesh's points from a like hybrid of shorter range."}, "notes": ["The DFT code calculated the crystal as relaxed in r²SCAN, with no atom moved, in LC-ωPBE, which has no exact exchange at short range and 100% at long range, on PBE."], "structure": {"cell": {"a": 5.666}, "sites": [["Ga", "4a", 0, 0, 0], ["As", "4c", 0.25, 0.25, 0.25]], "relaxed_in": "r²SCAN", "starting_structure": "a measured one from the Crystallography Open Database"}, "values": {"band_gap_by_LC-ωPBE_in_eV": 5.59}, "notes_on_the_results": {"notes": ["Band gap (LC-ωPBE): 5.59 eV, direct, at Γ. r²SCAN's own gap is 0.96 eV, and direct."]}, "run_times": {"this_calculation": ["LC-ωPBE single point (2 atoms, 7×7×7 k-mesh): 12 s on 16 vCPUs (Intel Xeon).", "The DFT code, double-range-separated hybrid single point with band energies (2 atoms, 7×7×7 k-mesh, bands at 1 k-point): 35 s on 16 vCPUs (Intel Xeon).", "Together these used 13 vCPU-minutes."]}}